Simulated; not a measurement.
{"formula": "V4Ga3", "space_group": "I4/mmm", "property": "plasma frequency and Fermi velocity", "method": {"name": "r²SCAN", "program": "The DFT code and BoltzTraP2 26.3.1", "known_error": "In our tests on 28 metals, its plasma frequencies missed the measured ones by 13% in the median and were mostly too high, most of all in the magnets Fe and FeSn, at 1.7 and 2.6 times the measured."}, "notes": ["BoltzTraP2 interpolated the bands from 675 irreducible k-points. The sums over the Fermi surface are at 300 K, without spin–orbit coupling. The plasma frequency is Drude's, unscreened. All electrons are taken to have one mean free path λ, which isn't calculated. Correlations that make electrons heavier are left out.", "These are the figures of the magnetic order that is given, and can change much with that order.", "The remaining notes are on the crystal's structure and ground state.", "r²SCAN can give a metal moments that are too large, or that the real one lacks, and can choose the wrong order.", "r²SCAN's large moments on V made several metals' volumes over 5% too large in our tests."], "structure": {"cell": {"a": 3.241, "c": 19.275}, "sites": [["V", "4e", 0, 0, 0.1396], ["V", "4e", 0, 0, 0.425], ["Ga", "2a", 0, 0, 0], ["Ga", "4e", 0, 0, 0.2876]], "relaxed_in": "r²SCAN", "starting_structure": "a calculated one from the Alexandria database"}, "values": {"plasma_frequency_eV": 1.92, "rms_fermi_velocity_1e5_m_per_s": 1.55, "resistivity_times_mean_free_path_1e-16_ohm_m2": 24.7, "lowest_plasma_frequency_eV": 0.5, "highest_plasma_frequency_eV": 2.33, "resistivity_times_mean_free_path_along_best_axis_1e-16_ohm_m2": 16.9, "resistivity_times_mean_free_path_along_worst_axis_1e-16_ohm_m2": 311}, "ground_state": {"method": "r²SCAN", "program": "dft", "energy_above_hull_meV_per_atom": 75, "magnetic_order": "antiferromagnetic"}, "notes_on_the_results": {"notes": ["The plasma frequency is 2.33 eV in the ab plane and 0.50 along c, with a root mean square of 1.92. On their own k-mesh, these sums have 0.85 states per eV and atom at the Fermi level.", "The resistivity times λ is 16.9 × 10⁻¹⁶ Ω m² in the ab plane and 311 along c, with a harmonic mean of 24.7."]}, "run_times": {"this_property": ["r²SCAN single point with band energies, 7 runs (14 atoms, 484 k-points, spin-polarised): from 16 s (bands at 56 k-points) to 63 s (bands at 320 k-points) on 16 vCPUs (AMD EPYC), summing to 4.6 min.", "BoltzTraP2, band interpolation and Boltzmann transport, 4 runs (14 atoms, 30 bands): from 7 s (288 irreducible k-points) to 15 s (675 irreducible k-points) on 4 vCPUs, summing to 38 s.", "Together these used 76 vCPU-minutes."]}}